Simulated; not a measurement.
{"formula": "WO3", "space_group": "Pbcm", "property": "point defect", "of": {"defect": "W vacancy"}, "method": {"name": "r²SCAN supercell at one k-point, searched from several starting structures in PBEsol, relaxed in VASP, given its energies by single points in our DFT code, corrected for its size, and set against HSE06's band edges", "program": "VASP 6.6.1 for the supercells' structures, with our DFT code for their energies, our DFT code for the band edges and the permittivity, our DFT code for the search for higher spins, and pydefect 0.10.1 for the correction", "known_error": "This sort of defect wasn't checked systematically, but donors' levels deeper than 0.1 eV were 0.4 eV from measured ones on average, and anion vacancies' 0.6 eV; formation energies were 0.5 eV off for Schottky and Frenkel pairs, nearly all in halides, and a like calculation of neutral oxygen vacancies was 0.8 eV off. All those tests but the oxygen vacancies' had VASP's energies for the supercells, and not our DFT code's. For those energies the cells weren't relaxed again in our DFT code, which would usually change the energies only slightly."}, "notes": ["Charges from +2 to −6 were calculated, in a supercell of 64 atoms whose images lie 10.7 Å apart. There, at one mean-value k-point, away from Γ, VASP relaxed 86 defect structures with PBEsol, and then, with r²SCAN, the best at each charge that the defect held. A relaxation stops, often at its first step in the second functional, once it is predicted to gain under 4 meV more in the first or 8 meV in the second, and that gain is counted. One that runs out of steps may have up to 50 meV left. The size correction (after Kumagai and Oba) uses a static permittivity of 13 to over 200 by axis.", "O₂ is taken as no richer than at 1000 K and 1 bar, and all else is at 0 K.", "The remaining notes are on the crystal's structure and ground state.", "A real form can lie above another if it is made at high pressure or temperature. DFT can also misrank two forms, as r²SCAN puts rutile above anatase, and hcp Co above bcc.", "The gap in r²SCAN is typically 20 to 30% too narrow, by our tests."], "caution": "Some of these results are doubtful; see the notes after them.", "structure": {"cell": {"a": 3.874, "b": 7.728, "c": 7.461}, "sites": [["W", "4d", 0.0495, 0.2182, 0.25], ["O", "4c", 0.9957, 0.25, 0], ["O", "4d", 0.005, 0.9905, 0.25], ["O", "4d", 0.4958, 0.7374, 0.25]], "relaxed_in": "r²SCAN", "starting_structure": "a calculated one from the Materials Project"}, "values": {"host_band_gap_eV": 2.75, "stable_charges": null, "transition_levels": [{"charges": "+2/0", "above_valence_band_eV": null, "below_conduction_band_eV": null}, {"charges": "0/-1", "above_valence_band_eV": null, "below_conduction_band_eV": null}, {"charges": "-1/-2", "above_valence_band_eV": null, "below_conduction_band_eV": null}, {"charges": "-2/-6", "above_valence_band_eV": null, "below_conduction_band_eV": null}], "formation_energy_with_fermi_level_at_valence_band_top_eV": {"+2": 4.63, "+1": 6.28, "0": null, "-1": 9.24, "-2": 10.79, "-3": null, "-6": null}, "formation_energy_with_fermi_level_in_mid_gap_eV": null, "growth_for_these_energies": {"favours_the_defect": "most", "chemical_potentials_from_elements_at_0_K_eV": {"W": -5.93}, "in_equilibrium_with": ["O₂ gas at 1000 K and 1 bar"]}, "opposite_growth": {"chemical_potentials_from_elements_at_0_K_eV": {"W": -3.06}, "in_equilibrium_with": ["solid W₉O₂₆ (structure by analogy)"], "adds_to_formation_energy_eV": 2.87}, "unpaired_electrons": {"+2": 2, "0": 0, "-1": 1, "-2": 2, "-6": 0}}, "ground_state": {"method": "r²SCAN", "program": "our DFT code", "energy_above_hull_meV_per_atom": 7, "magnetic_order": "none"}, "notes_on_the_results": {"notes": ["The perfect crystal gains by a distortion that a defect or a carrier set off in the larger supercell, so it is probably unstable at 0 K, and these numbers are for the undistorted form.", "Aligned by the mean electrostatic potential, HSE06's valence-band top lies 0.67 eV below r²SCAN's, and its conduction-band bottom 0.30 eV above r²SCAN's, whose gap is 1.78 eV with the supercell's settings. These values leave out spin–orbit coupling, which narrows the ground state's gap by 0.07 eV. Unless it is said below, a deep level stays put while those edges move, so its depth changes by that edge's shift.", "The formation energies and levels are from single points in our DFT code with r²SCAN, at the same k-point, on the structures that VASP relaxed: the perfect cell's and the defect's at charges of +2, +1, 0, −1, −2, −3, −4, −5 and −6. The elements' energies are our DFT code's too, as the chemical potentials are. The structures, the spins, the orbitals that decide which states count and the relaxation that follows a capture are VASP's. So are r²SCAN's own gap and band edges above.", "With r²SCAN, VASP also ran the states that are stable or nearly so in a larger supercell, of 128 atoms whose images lie 13.2 Å apart, but at a charge of −6, a distortion arises there by which the perfect crystal itself gains 0.16 eV. In that cell the formation energy differs from the first cell's by roughly −1.7 eV at a charge of −6, −0.6 eV at a charge of −4, 0.0 eV at a charge of −2, +0.1 eV at a charge of 0, −1.3 eV at a charge of −5, −0.4 eV at a charge of −3, −0.2 eV at a charge of −1, 0.0 eV at a charge of +2 and +0.2 eV at a charge of +1. That includes the effect of the cell's size, and where a state distorts the crystal, it is counted from the perfect crystal with that distortion. All these states keep the first cell's energies, which are less sure than usual, and the undistorted crystal is probably unstable at 0 K.", "At a charge of −6, its 6 nearest O (at first 1.77 to 2.12 Å away) move by 0.1 to 0.4 Å outwards. At a charge of −2, with two unpaired electrons and 96% of the atoms' spin on two O, one O atom nearby moves 1.4 Å, and then has 1 O at 1.21 Å. At a charge of −1, with one unpaired electron and 93% of the atoms' spin on three O, one O atom nearby moves 2.2 Å, into the empty site, and then has 2 O at 1.35 to 1.40 Å. At a charge of +2, with two unpaired electrons and 93% of the atoms' spin on four O, one O atom nearby moves 1.9 Å, into the empty site, and then has 1 O at 1.21 Å, while one other O atom moves 1.6 Å, and 4 atoms have between them formed 2 O–O bonds of 1.21 to 1.24 Å.", "At a charge of 0 it or the atoms near it can rearrange, but the best such structure that was found seems to miss being stable by 0.11 eV (which isn't settled) where it comes nearest: one O atom nearby moves 1.9 Å, into the empty site, and then has 2 O at 1.27 to 1.30 Å, while one other O atom moves 1.0 Å.", "Where a closed shell's last filled and first empty orbitals lay close in energy and were at least partly localised, our DFT code relaxed it in r²SCAN both without spin and as a triplet. For the charge of +2, where they lay 0.27 eV apart, the triplet was then relaxed in VASP too, and there it lies 0.45 eV lower than the closed shell, and so takes its place. No state with opposed spins and no net moment was sought.", "The following capture's numbers are only for information, and aren't settled, since the energy of one of its two charges isn't. At a charge of −1 the defect can capture a hole from the valence-band top, which frees 1.43 eV. The atoms then rearrange, by 20.0 amu^½ Å in mass-weighted distance, and give 1.09 eV to phonons, so the emission peaks at 0.34 eV. Of that relaxation, 0.26 eV is the correction for the cell's size, mostly for the ions' polarisation beyond it. The motion and its forces are only those within the cell. An atom moves by 1.5 Å or more, so that distance is too long if a like site lies nearer. By the forces that set off that motion, the phonons' mean energy is 47 meV, and so the Huang–Rhys factor is 23. That makes the band 0.53 eV wide at half its height in the cold, and 0.63 eV at 300 K. The two states' parabolas cross 0.03 eV up, which is the classical barrier to capture without light. Any error in HSE06's gap passes into these energies. This capture is at the level (0/−1), 1.43 eV above the valence-band top and 1.32 eV below the conduction-band bottom. That isn't among the levels above, since the state at a charge of 0 seems to miss being stable by 0.11 eV (which isn't settled) where it comes nearest. In that state, one O atom nearby moves 1.9 Å, into the empty site, and then has 2 O at 1.27 to 1.30 Å, while one other O atom moves 1.0 Å.", "At a charge of −4 or above, the vacancy's holes can bond the anions around it in many ways. So further starting structures brought those anions together, or moved one towards the empty site. The most promising new structures, if any, were also relaxed in r²SCAN, and count where it finds them clearly lower. A still lower one isn't ruled out. At a charge of −6 the correction for the cell's size is 1.7 eV. It takes the charge as a point, and hasn't been tested here at so high a charge, so what rests on that state is less sure than usual.", "This method gives each carrier all of its band edge's move from r²SCAN to HSE06, or none of it, though a carrier may really take a part. Carriers that several atoms near the defect share are given none, which may leave the calculated state too low at a charge of 0. So the energy at a charge of 0 turns on that, and isn't settled.", "The closed shell at a charge of 0 came out unstable beside a stable open one, from whose structure it wasn't started. So a lower form or spin of it may have been missed, and its energy and levels aren't settled. That charge may be the lowest in mid-gap, so the energy there isn't settled.", "These numbers aren't settled, and are only for information. The charges that came out stable are +2, −1, −2 and −6. With the Fermi level at the valence-band top, the formation energy came out at 7.81 eV at a charge of 0. Counted from the valence-band top, the runs put the level (+2/−1) at 1.54 eV.", "The size correction reaches 1.7 eV, so the energy at a charge of −6 is less sure. Each charge's spin was chosen at a k-point that splits degenerate levels, and in PBEsol unless another came close there or a triplet was run as above, so a higher one may be the true one. Only the nearest neighbours are listed, so longer bonds may be left out. In such a compound of W, HSE06's gap may be too wide as well as too narrow, and the levels' depths err with it. The edges' error also passes into the formation energies of charged states, and of those with a shallow or localised carrier.", "At one or more charges, the potentials at the distant atoms, on which the correction for the supercell's size is aligned, disagree among themselves. So that correction is unusually uncertain there, and the values that it's likeliest to spoil aren't given.", "The remaining notes are on the crystal's structure and ground state.", "The crystal's relaxation began in space group P2_1/c with 16 atoms in the primitive cell, and ended within 0.03 Å of the higher symmetry of space group Pbcm.", "The crystal lies 7 meV per atom above another structure of this formula, a measured one (COD 2106293) in space group P-1."]}, "run_times": {"this_property": ["Our DFT code, r²SCAN single point, 11 runs: from 19 s (64 atoms, 1 k-point) to 87 s (63 atoms, 1 k-point, spin-polarised, charged cell) on 4 vCPUs (Intel Xeon), summing to 9.7 min.", "Our DFT code, r²SCAN single point (16 atoms, 192 k-points): 9 s on 16 vCPUs (AMD EPYC).", "Our DFT code, HSE06 single point with band energies (16 atoms, 54 k-points, bands at 2 k-points): 53 s on 16 vCPUs (AMD EPYC).", "Our DFT code, r²SCAN single point with band energies (16 atoms, 96 k-points, bands at 4 k-points): 15 s on 4 vCPUs (Intel Xeon).", "Our DFT code, r²SCAN DFPT Γ-point phonons, permittivity and Born charges with their ground state (16 atoms, 72 k-points, further k-points of its own for the field's response): 78 s on 16 vCPUs (AMD EPYC).", "pydefect, finite-size charge corrections, 99 runs: 2 to 5 s each on 4 vCPUs, summing to 5.2 min.", "Our DFT code, r²SCAN relaxation of a supercell's atoms, to compare its spins, 2 runs (63 atoms, 1 k-point): 61 s (6 steps) and 14 min (spin-polarised, 7 steps) on 4 vCPUs (Intel Xeon).", "Its runs, timed or not, include those on the perfect crystal, and any on an element, but not those behind its hull of competing phases."]}}